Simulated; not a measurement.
{"step": "AlO* → Al* + O*", "face": "RuAl(100)", "about": "Part of a network of reactions for the thermal atomic layer deposition of RuAl on itself. The slab was cut from the crystal at rev-vdW-DF2's lattice (a = 2.993 Å), and is 8.8 Å thick, with its lowest 57% of atoms held and Al outermost. In rev-vdW-DF2 it had the lowest surface energy of 8 endings of 5 low-index faces that aren't polar, each in its smallest cell, at chemical potentials midway between those of the film's equilibria with its two neighbouring solids. In rev-vdW-DF2's tests of this slab with Cl, CO and an adatom, a finer k-mesh than the energies' moved an energy of adsorption by up to 0.02 eV (0.9%), a wider cell (where the site was the same) by 0.02 eV (0.9%), and more held layers by 0.02 eV (1.2%), where the percentages are of those energies' mean size.", "method": "Plane-wave PAW DFT in our DFT code. rev-vdW-DF2 made the structures and vibrations, from starts that learned potentials proposed, and r²SCAN+rVV10, optB88-vdW and RPBE are single points on those structures. optB88-vdW is close kin to rev-vdW-DF2, so their agreement shows little, and RPBE has no dispersion, so it binds large fragments too weakly. A star marks what is adsorbed. Each fragment is alone in its cell on a clean face, where a film that grows is crowded and rough. Energies are electronic, with no zero-point energy unless they say so. The slab is Al48Ru36, with its lowest 48 atoms held, in a cell of 1.07 nm² by 25 Å, with a dipole correction. Its k-mesh is 2×2 shifted for structures and 3×3 for energies, which are extrapolated from a Gaussian smearing of 0.2 eV. Each energy had a search for lower electronic states. rev-vdW-DF2's also tested for a magnet, and the other methods have spin only where it found one. Wavenumbers are with the slab held still, so by the reduced mass the stretch of a bond to one of its atoms is too low, by up to about half where that atom is much the lighter. Reactants and products are each at their lowest found, and apart, from runs that aren't among those timed here. Atoms count as bonded within 1.22 times the sum of their covalent radii plus 0.1 Å, and hollows of different stacking aren't told apart.", "search": "The learned potential PET-MAD began 18 scans and 40 guesses with the bonds half made, and refined the lowest, which it also tried at 24 other places. Another learned potential climbed from 32 copies of the lowest tops. DFT tried 2 of the lowest paths, and a lower one may exist. Moves between sites and conformers are taken to be faster than the step. One calculator jumped between all these structures, which is the likely cause of any warning on its trajectory's energy.", "known_errors": ["Against 15 barriers of small molecules on Ru, Rh, Ir and NiAl, derived from measurements (three are those of functionals that match molecular beams, one of them RPBE), the mean absolute error was 0.41 eV (46% of the mean size) in rev-vdW-DF2, 0.50 (55%) in r²SCAN+rVV10, 0.35 (39%) in optB88-vdW and 0.16 (18%) in RPBE. On average rev-vdW-DF2 put the 7 from the gas 0.56 eV (77%) too low, the 5 splittings on the surface 0.29 eV (31%) too low and the 3 recombinations 0.28 eV (22%) too high. In rev-vdW-DF2, 29 differences between them of over 0.2 eV (0.87 on average) were 58% off, and 86% had the right sign. So rev-vdW-DF2 missed our pass mark (0.2 eV and 25%, with differences under 50% off and 85% right in sign). RPBE met it. Trends between faces are barely tested. No measured case had a halogen, a precursor or a large ligand, or was on Mo or a silicide.", "In all 26 whole reactions that were checked against tabulated enthalpies (of metal halides, carbonyls and RuO₄), all four methods put the way from the gaseous precursor to the film too far uphill, by a mean 1.6 to 1.9 eV a molecule (47% to 57% of the mean size). Their spread doesn't show this error, and how it's shared among the steps is unknown.", "A random 162 steps were searched again on PET-MAD alone, about three times as hard and from another seed. In rev-vdW-DF2 its top was over 0.1 eV lower (about 14% of a typical barrier) in 24, and that much higher in 11. Only 10 of the lower ones were converged saddles that lead to the products, and those were at most 0.5 eV lower.", "As a test of the program alone, VASP made r²SCAN+rVV10 single points on the same structures for 1099 steps of smaller fragments without spin. Its barriers differed from our DFT code's by a mean 0.004 eV (0.6% of their mean size), and by at most 0.03."], "outcome": "The top is a saddle that was converged on DFT's forces, with a negative curvature along its mode. DFT relaxations from its two sides gave the structures before and after it. Those could stop at 0.05 eV/Å, so either may be a shelf and no true minimum.", "top_above_the_reactants_eV": {"rev-vdW-DF2": 1.21, "r²SCAN+rVV10": 1.42, "optB88-vdW": 1.17, "RPBE": 1.16, "range": "0.26 eV, 21% of their mean size (0.25 eV without RPBE)"}, "reaction_energy_eV": {"rev-vdW-DF2": 0.86, "r²SCAN+rVV10": 0.97, "optB88-vdW": 0.85, "RPBE": 0.7, "range": "0.27 eV, 32% of their mean size (0.12 eV without RPBE)", "signs": "agree"}, "rates": {"about": "By transition-state theory, at kT/h over the highest in free energy of the top and the two sides, with no tunnelling, diffusion or count of equivalent paths. Where two fragments meet, a constant is per site, and is to be multiplied by both coverages. The adsorbate's atoms vibrate harmonically on a rigid slab, with imaginary modes and those under 50 cm⁻¹ raised to that, which understates the entropy of what is loosely bound.", "°C": [200, 300, 400], "forward": {"rev-vdW-DF2_zero_point_change_to_the_top_eV": -0.01, "rev-vdW-DF2_prefactor_over_the_top_at_300_°C_per_s": "5.5e+12", "log10_rate_constant_per_s": {"rev-vdW-DF2": [0.0, 2.2, 3.8], "r²SCAN+rVV10": [-2.2, 0.4, 2.2], "optB88-vdW": [0.4, 2.6, 4.1], "RPBE": [0.5, 2.6, 4.2], "range": [2.7, 2.2, 2.0], "range_without_RPBE": [2.6, 2.2, 1.9]}}, "backward": {"rev-vdW-DF2_zero_point_change_to_the_top_eV": -0.01, "rev-vdW-DF2_prefactor_over_the_top_at_300_°C_per_s": "2.9e+12", "log10_rate_constant_per_s": {"rev-vdW-DF2": [8.8, 9.4, 9.9], "r²SCAN+rVV10": [7.8, 8.6, 9.2], "optB88-vdW": [9.1, 9.7, 10.1], "RPBE": [7.7, 8.5, 9.1], "range": [1.4, 1.2, 1.0], "range_without_RPBE": [1.3, 1.1, 0.9]}}}, "in_rev-vdW-DF2": {"apart": {"AlO*": "Al to 4 Al; O to 2 Al", "Al*": "Al to 4 Al", "O*": "O to 2 Al"}, "along_the_path": {"before": {"eV_against_the_top_on_the_structures_mesh": -1.23, "parting_Al1–O2_Å": 1.81, "bonded": "Al to 4 Al; O to 2 Al"}, "top": {"eV_against_the_top_on_the_structures_mesh": 0.0, "parting_Al1–O2_Å": 3.44, "bonded": "Al to 2 Al; O to 2 Al"}, "after": {"eV_against_the_top_on_the_structures_mesh": -0.36, "parting_Al1–O2_Å": 4.57, "bonded": "Al to 4 Al; O to 2 Al"}}, "at_the_top": {"bonds_to_the_slab_Å": {"Al1–Al(s)": [2.63, 2.63], "O2–Al(s)": [1.79, 1.79]}, "bader_charge_e": -1.63, "bader_charges_e": {"Al1": -0.02, "O2": -1.61}, "work_function_eV": {"clean": 3.36, "with_it": 4.05}, "largest_move_of_a_slab_atom_Å": 0.25, "wavenumbers_cm-1": "87i 104 166 205 504 513", "structure_Å": "Al1 0.00 0.00 2.17; O2 1.86 2.79 1.37; Al(s) 1.48 -0.58 0.07; Al(s) -1.11 1.14 0.07; Al(s) 0.73 3.51 0.19; Al(s) 2.96 2.02 0.19"}}, "run_times": ["a search for a fragment's poses with the learned potential PET-MAD (86 atoms): 211 s on 16 vCPUs (AMD EPYC).", "a search for a step's saddles with the learned potential PET-MAD (86 atoms): 736 s on 16 vCPUs (AMD EPYC).", "rev-vdW-DF2 search for a saddle and its ends in our DFT code, with the learned potential PET-MAD choosing the steps (86 atoms): 591 s on 16 vCPUs (AMD EPYC).", "rev-vdW-DF2 relaxation of a slab in our DFT code (84 atoms): 28 s on 16 vCPUs (AMD EPYC).", "rev-vdW-DF2 single point on a slab in our DFT code, with a search for lower electronic states, 3 runs (84 to 86 atoms): 19 to 300 s each on 16 vCPUs (AMD EPYC).", "r²SCAN+rVV10 single point on a slab in our DFT code, with a search for lower electronic states, 2 runs (84 to 86 atoms): 89 to 202 s each on 16 vCPUs (AMD EPYC).", "optB88-vdW single point on a slab in our DFT code, with a search for lower electronic states, 2 runs (84 to 86 atoms): 42 to 54 s each on 16 vCPUs (AMD EPYC).", "RPBE single point on a slab in our DFT code, with a search for lower electronic states, 2 runs (84 to 86 atoms): 21 to 46 s each on 16 vCPUs (AMD EPYC).", "searches for saddles and their ends with a learned potential, and not DFT (86 atoms): 4 s on one shared H100.", "rev-vdW-DF2 force constants of an adsorbate by finite differences in our DFT code (86 atoms): 170 s on 16 vCPUs (AMD EPYC)."]}